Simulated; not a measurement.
{"formula": "CsFeI4", "space_group": "P2_1/c", "property": "band gap and magnetic moments under pressure", "method": {"name": "r²SCAN+U+rVV10 (U = 2.5 eV on Fe), from cells of slightly less and more volume with the shape and atoms relaxed, at 0 K", "program": "dft", "known_error": "In our tests of r²SCAN on nine mostly stiff crystals without moments, the gap's dE/d ln V was on average 1.0 eV from the measured one and its dE/dP 7 meV per GPa, though a soft crystal's error per GPa can be many times that, and those tests say nothing of a magnet's slopes."}, "notes": ["The slopes leave out spin–orbit coupling, which can change them.", "The remaining notes are on the crystal's structure and ground state.", "In our tests on five chlorides and bromides, the gap in r²SCAN with a U was up to 1.5 eV too narrow.", "With spin–orbit coupling a gap in r²SCAN+U+rVV10 is usually too narrow, so it needn't be nearer the real one than the gap without.", "r²SCAN+U+rVV10 can choose the wrong magnetic order, or give one to a crystal that really has none."], "caution": "Some of these results are doubtful; see the notes after them.", "structure": {"cell": {"a": 7.199, "b": 18.266, "c": 8.231, "beta": 107.06}, "sites": [["Cs", "4e", 0.1835, 0.1333, 0.2973], ["Fe", "4e", 0.1887, 0.6271, 0.795], ["I", "4e", 0.1795, 0.1521, 0.7979], ["I", "4e", 0.274, 0.5526, 0.0719], ["I", "4e", 0.2748, 0.5518, 0.5662], ["I", "4e", 0.3651, 0.7494, 0.8477]], "relaxed_in": "r²SCAN+U+rVV10 (U = 2.5 eV on Fe)", "starting_structure": "a measured one from the Crystallography Open Database"}, "values": {"gap_slope_with_pressure_meV_per_GPa": -81.4, "gap_slope_with_log_volume_eV": 0.87, "least_direct_gap_slope_with_log_volume_eV": 0.84, "log_moment_slope_with_log_volume": 0.08, "hydrostatic_bulk_modulus_GPa": 10.7}, "ground_state": {"method": "r²SCAN+U+rVV10", "program": "dft", "energy_above_hull_meV_per_atom": 24, "band_gap_eV": 1.44, "band_gap_with_spin_orbit_eV": 1.34, "magnetic_order": "antiferromagnetic"}, "notes_on_the_results": {"notes": ["With 2% less and more volume (steps of 0.02 in ln V), and the shape and atoms relaxed, in the same magnetic order, the pressure changes by +0.23 and −0.20 GPa, which is a bulk modulus of 10.7 GPa. Each 1% of volume changes a by 0.39%, b by 0.32% and c by 0.33%, and the angles too.", "The r²SCAN+U+rVV10 gap changes by −18 meV when squeezed and by +17 meV when stretched, so dE/d ln V is 0.87 eV and dE/dP is −81.4 meV per GPa.", "The least direct gap changes by −17 meV when squeezed and by +17 meV when stretched, so its dE/d ln V is 0.84 eV and its dE/dP is −78.2 meV per GPa.", "The integral of the spin density's size, which is 0.83 μB per atom, changes by −0.17% when squeezed and by +0.15% when stretched, so d ln m/d ln V is 0.08.", "A slope of under 1 eV in the volume is within the method's error, so even its sign is unsure.", "The remaining notes are on the crystal's structure and ground state.", "A non-collinear magnetic order, of which none was calculated, is likely to be lower.", "In its magnetic order, a distortion shifts atoms by up to 0.01 Å, which is averaged out in the structure that is given.", "The ground state's band edges weren't searched for again with spin–orbit coupling, so its gap with that may be too wide."]}, "run_times": {"this_property": ["r²SCAN+U+rVV10 relaxation in a fixed cell, 7 runs (48 atoms, 24 k-points, spin-polarised): from 2.8 min (1 step) to 12 min (4 steps) on 16 vCPUs (Intel Xeon), summing to 54 min.", "r²SCAN+U+rVV10 single point with band energies, 3 runs (48 atoms, 24 k-points, bands at 30 k-points, spin-polarised): 5.8 to 7.5 min each on 16 vCPUs, summing to 19 min.", "Together these used 20 vCPU-hours."]}}